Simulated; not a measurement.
{"formula": "Ni7SbP2", "space_group": "I4/mmm", "property": "plasma frequency and Fermi velocity", "method": {"name": "r²SCAN", "program": "The DFT code and BoltzTraP2 26.3.1", "known_error": "In our tests on 28 metals, its plasma frequencies missed the measured ones by 13% in the median and were mostly too high, most of all in the magnets Fe and FeSn, at 1.7 and 2.6 times the measured."}, "notes": ["BoltzTraP2 interpolated the bands from 1183 irreducible k-points. The sums over the Fermi surface are at 300 K, without spin–orbit coupling. The plasma frequency is Drude's, unscreened. All electrons are taken to have one mean free path λ, which isn't calculated. Correlations that make electrons heavier are left out."], "structure": {"cell": {"a": 3.694, "c": 17.633}, "sites": [["Ni", "2a", 0, 0, 0], ["Ni", "4d", 0, 0.5, 0.25], ["Ni", "8g", 0, 0.5, 0.1057], ["Sb", "2b", 0, 0, 0.5], ["P", "4e", 0, 0, 0.1753]], "relaxed_in": "r²SCAN", "starting_structure": "a calculated one from the Alexandria database"}, "values": {"plasma_frequency_eV": 4.35, "rms_fermi_velocity_1e5_m_per_s": 3.78, "resistivity_times_mean_free_path_1e-16_ohm_m2": 10.6, "lowest_plasma_frequency_eV": 2.84, "highest_plasma_frequency_eV": 4.93, "resistivity_times_mean_free_path_along_best_axis_1e-16_ohm_m2": 8.08, "resistivity_times_mean_free_path_along_worst_axis_1e-16_ohm_m2": 28.4}, "ground_state": {"method": "r²SCAN", "program": "dft", "energy_above_hull_meV_per_atom": 13, "magnetic_order": "none"}, "notes_on_the_results": {"notes": ["The plasma frequency is 4.93 eV in the ab plane and 2.84 along c, with a root mean square of 4.35. On their own k-mesh, these sums have 0.61 states per eV and atom at the Fermi level.", "The resistivity times λ is 8.08 × 10⁻¹⁶ Ω m² in the ab plane and 28.4 along c, with a harmonic mean of 10.6."]}, "run_times": {"this_property": ["r²SCAN single point with band energies (10 atoms, 512 k-points, bands at 72 k-points): 19 s on 4 vCPUs (AMD EPYC).", "r²SCAN single point with band energies, 7 runs (10 atoms, 512 k-points): from 11 s (bands at 180 k-points) to 23 s (bands at 592 k-points) on 16 vCPUs (AMD EPYC), summing to 2.0 min.", "BoltzTraP2, band interpolation and Boltzmann transport, 4 runs (10 atoms, 7 bands): from 5 s (72 irreducible k-points) to 14 s (1,183 irreducible k-points) on 4 vCPUs (AMD EPYC), summing to 31 s.", "Together these used 35 vCPU-minutes."]}}